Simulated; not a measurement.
{"formula": "Cr3Rh5", "space_group": "Cmmm", "property": "magnetic ground state among collinear orders", "method": {"name": "r²SCAN", "program": "dft", "known_error": "On metals of V to Ni other than oxides and halides in our tests, it told rightly whether a magnet has a net moment or is an antiferromagnet in 82 of 96, made strong magnets' net moments 14% too large on average, and gave moments to 13 of 22 that have no magnetic order. Its competing phases and elements may have used any of our builds. Put on one zero, their energies agreed within 0.13 meV per atom in nine of ten, but about one magnetic run in fifty ended in another state."}, "notes": ["The moments are spins alone, and a site's is that within a sphere whose radius is about 0.4 of its atom's shortest bond.", "A label such as Cr1 counts that element's sites, in the structure's order.", "The polarisation is averaged over about 0.1 eV.", "Moments that are too large can reverse the polarisation's sign, as they do in iron.", "r²SCAN puts the magnetic metals Cr, Fe and Co too low in energy beside many of their compounds, so one that has been made can seem unstable, most of all where that element is among its competing phases.", "In our tests r²SCAN made most magnetic metals' net moments too large, a few by over half. A weak moment can be several times too large, and even a large one may not be real.", "r²SCAN's large moments on Cr made several metals' volumes over 5% too large in our tests."], "caution": "Some of these results are doubtful; see the notes after them.", "structure": {"cell": {"a": 7.46, "b": 7.625, "c": 3.822}, "sites": [["Cr", "2a", 0, 0, 0], ["Cr", "4j", 0, 0.2567, 0.5], ["Rh", "2b", 0.5, 0, 0], ["Rh", "4e", 0.25, 0.25, 0], ["Rh", "4h", 0.2452, 0, 0.5]], "relaxed_in": "r²SCAN", "starting_structure": "a calculated one from the Alexandria database"}, "values": {"magnetic_order": "ferrimagnetic", "kind_of_order_is_decided_in_this_method": true, "net_moment_μB_per_formula_unit": 1.58, "magnetisation_T": 0.17, "site_moments_μB": {"Cr1": -2.86, "Cr2": 2.82, "Rh1": -0.54, "Rh2": -0.22, "Rh3": -0.19}, "spin_polarisation_at_fermi_level_percent": 11, "list_of_orders": [{"order": "the ground state's order (spins opposed in all of the Cr1–Cr2 pairs at 2.84 Å, none of the Cr2–Cr2 pairs at 3.57 Å and none at 3.67 Å)", "energy_meV_per_magnetic_atom": -99}, {"order": "spins opposed in half of the Cr1–Cr2 pairs at 2.84 Å, all of the Cr2–Cr2 pairs at 3.57 Å and all at 3.67 Å", "energy_meV_per_magnetic_atom": -81}, {"order": "spins opposed in half of the Cr1–Cr2 pairs at 2.84 Å, all of the Cr2–Cr2 pairs at 3.57 Å and half at 3.67 Å", "energy_meV_per_magnetic_atom": -9.3}, {"order": "parallel spins on Cr1 and Cr2 with Rh1 opposed", "energy_meV_per_magnetic_atom": 0}]}, "ground_state": {"method": "r²SCAN", "program": "dft", "energy_above_hull_meV_per_atom": 7}, "notes_on_the_results": {"notes": ["By their coarse meshes of k-points, the list's energies can be several meV off.", "Another structure of this formula, one built by analogy with a form of V₃Rh₅, in space group Amm2, lies 7 meV per atom below the crystal.", "Spins are opposed in all of the Cr1–Cr2 pairs at 2.74 Å and in none of the Cr2–Cr2 pairs at 3.71 Å.", "This is the lowest state found from 15 collinear starts. The list's distances and energies, per Cr, are from rougher runs with fewer k-points, on the structure relaxed from parallel spins. With the two compared states relaxed and with the full k-points, this state lies 129 meV per Cr below the state whose large Cr spins are parallel. The list leaves out further states, from +4.9 up."]}}